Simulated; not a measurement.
{"formula": "Sr3Hg2", "space_group": "P4/mbm", "property": "surface energy and work function", "of": {"face": "(1 0 0)", "termination": "half a plane of Sr, with Hg at 1.23 Å beneath it as cut"}, "method": {"name": "r²SCAN on a slab", "program": "dft", "known_error": "In our r²SCAN tests, work functions were 0.2 eV too low on average and up to 0.7 (37 faces of 16 crystals), and five elements' mean surface energies within 21% of measurement; compounds' are untested."}, "notes": ["The surface stress is rough: in our test on one face of a metal, it went from 0.8 to 1.9 N/m with the mesh and the thickness.", "The cut leaves half of one plane on each side, and a face that ends in a whole plane can have very different values.", "The cut breaks 14.7 Sr–Hg (3.44 to 3.49 Å), 12.2 Sr–Sr (3.92 to 4.07 Å) and 2.4 Hg–Hg (3.49 Å) bonds per nm², for the two new faces together.", "The slab is bare and stoichiometric. A learned potential (PET-OMat) chose its cut and starting positions, from which r²SCAN relaxed it. A reconstruction may have been missed, and no other thickness was tried.", "The values leave out spin–orbit coupling."], "values": {"surface_energy_J_per_m2": 0.5, "work_function_eV": 2.62, "tensile_surface_stress_averaged_over_directions_N_per_m": 0.4, "outer_atoms_move_out_from_slab_middle_A": {"Sr": 0.03}}, "structure": {"cell": {"a": 8.89, "c": 4.604}, "sites": [["Sr", "2a", 0, 0, 0], ["Sr", "4h", 0.1561, 0.6561, 0.5], ["Hg", "4g", 0.3613, 0.8613, 0]], "relaxed_in": "r²SCAN", "starting_structure": "a calculated one from the Materials Project", "slab": {"atoms": 40, "thickness_A": 17.8, "surface_cell": {"a": 4.6, "b": 17.78, "gamma": 90.0}}}, "ground_state": {"method": "r²SCAN", "program": "dft", "energy_above_hull_meV_per_atom": 5, "magnetic_order": "none"}, "notes_on_the_results": {"notes": ["Another cut of this face gives 0.51 J/m², as the mean of its two sides."]}, "run_times": {"this_property": ["The learned potential PET-OMat, first guess at the structure, which DFT may not use (10 atoms): 12 s on 4 vCPUs (AMD EPYC).", "The learned potential PET-OMat, screening and relaxations of candidate slabs, 4 runs (at most 112 atoms): from 28 s (1 face) to 1.9 min (11 faces) on 16 vCPUs, summing to 4.0 min.", "r²SCAN relaxation in a fixed cell, 5 runs (cell with vacuum): from 31 s (20 atoms, 24 k-points, 4 steps) to 89 s (40 atoms, 16 k-points, 5 steps) on 16 vCPUs (AMD EPYC), summing to 4.5 min.", "r²SCAN single point, 7 runs: from 16 s (10 atoms, 672 k-points) to 93 s (40 atoms, 24 k-points, cell with vacuum) on 16 vCPUs (AMD EPYC), summing to 5.7 min.", "r²SCAN single point, 2 runs (10 atoms): 47 s (660 k-points) and 50 s (576 k-points) on 4 vCPUs (AMD EPYC).", "Together these used 3.9 vCPU-hours.", "These runs were for 5 cuts of its faces together."]}}